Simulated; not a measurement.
{"material": "Ag(001) on ZnO(11−20) (wurtzite structure)", "family": "metal films on oxides and halides", "design": {"metal": "Ag(001)", "substrate": "ZnO(11-20)"}, "interface": "Ag(001) on ZnO(11−20) (wurtzite structure)", "metal_structure": "fcc", "model": "A clean film on a clean face, at 0 K. It is strained to a common cell with at least six of its atoms to a layer, and never to a smaller one or a multiple of that, even where the two lattices match, so it usually meets the face at many different sites. The work of adhesion is the work to part them, or twice the metal's surface energy if that is less. The contact angle follows from it by the Young–Dupré equation.", "method": "r²SCAN+rVV10 with PAW at 450 eV, in the DFT code. The learned potential PET-MAD searched for the face's reconstruction and the film's placing, and DFT relaxed the lowest that it found, with the ceramic's lower half held and the film's outer layers rigid. There is no dipole correction. Each material's crystal and surface energy, and an insulator's band edges, were calculated once beforehand, and aren't among this design's timed runs.", "check_against_measurements": {"summary": "The work of adhesion was compared with published wetting, mostly read at second hand (Harding 1970, Ogino 1973, Li 1992, Gladkikh 2015, and others). Nearly all is of liquid drops, whose works were divided by 0.78, the median ratio of the liquids' measured tensions to the calculated surface energies. On 46 pairs, changes were 0.73 J/m² off, against 0.84 for predicting none, but changes of substrate alone were no better than predicting none, and Fe, Co and Ni on silica came out about 1 J/m² too low. So the least change is supported only for a change of metal. A single contact angle, fitted to all pairs, does better, at 0.60. Pairs that reacted in the laboratory were left out, though some are allowed here, such as Ti on MgO. The angle was not scored, and the height and the barrier are unchecked. Three pairs that were found later, on Y₂O₃ and BaTiO₃, were missed by 0.4 to 0.6 J/m², and leave those figures nearly as they are. Only 16 of the listed crystals were compared, so the rest are unchecked, as are films of Sb, Bi and compounds.", "properties": {"work of adhesion": {"bar": "missed, with an error in a change of 0.73 J/m² where at most 0.45 was allowed, and 73% of signs right where 80% were needed", "least_change_taken_as_resolved": "0.8 J/m²"}}, "failed": {"a work of adhesion's change between two substrates": "an error in a change of 0.68 J/m², against a bar of 0.45 and 0.60 for predicting no change"}}, "warnings": ["A barrier below about 1 eV may be no barrier at all, since r²SCAN's Fermi level stops near its own conduction edge, which lies up to 0.8 eV below HSE06's."], "work_of_adhesion_J_per_m2": 1.08, "work_to_part_J_per_m2": 1.08, "work_to_part_before_sides_relax_J_per_m2": 1.24, "work_to_part_by_PET_MAD_J_per_m2": 0.72, "given_back_as_sides_relax_J_per_m2": {"film": 0.03, "ceramic": 0.12}, "contact_angle_degrees": 99, "metal_surface_energy_J_per_m2": 1.29, "ceramic_surface_energy_mean_of_both_faces_J_per_m2": 1.36, "first_layer_above_highest_ceramic_atom_angstrom": 2.24, "first_layer_to_nearest_ceramic_atom": {"Ag–Zn": {"least_angstrom": 2.59, "mean_angstrom": 2.82, "film_atoms": 14, "film_atoms_near_the_least": 10, "near_means_within_angstrom": 0.35}, "Ag–O": {"least_angstrom": 2.34, "mean_angstrom": 2.74, "film_atoms": 14, "film_atoms_near_the_least": 8, "near_means_within_angstrom": 0.35}}, "in_the_top_angstrom_of_a_cell_of_the_bare_face": "2 O and 2 Zn", "area_angstrom2": 116.1, "film_principal_strains": [0.0302, -0.0308], "angle_as_laid_between_film_shortest_in_plane_bond_and_face_shortest_repeat_degrees": 0.0, "k_mesh": [5, 2, 1], "electron_barrier_with_HSE06_edges_eV": 0.17, "ceramic_HSE06_gap_on_its_mesh_eV": 2.56, "barrier_range_over_the_middle_atoms_eV": 0.21, "barrier_definition": "The bulk's HSE06 conduction edge, lined up on the electrostatic potential at the slab's middle atoms, less the slab's r²SCAN+rVV10 Fermi level. The range is the span of those atoms' line-ups. That span is between single sites of a thin, relaxed slab, and isn't the mean's error. In 173 test designs the innermost atoms alone moved the mean by at most about 0.25 eV.", "bulk_HSE06_and_r2SCAN_edges_seconds_on_16_CPUs": 14, "structure_relaxed_by_PET_MAD": {"cell_angstrom": [[-5.586, 0.0, 0.0], [0.0, -20.782, 0.0], [0.0, 0.0, 27.576]], "elements": ["Zn", "Zn", "Zn", "Zn", "Zn", "Zn", "Zn", "Zn", "O", "O", "O", "O", "O", "O", "O", "O", "Zn", "Zn", "Zn", "Zn", "Zn", "Zn", "Zn", "Zn", "O", "O", "O", "O", "O", "O", "O", "O", "Zn", "Zn", "Zn", "Zn", "Zn", "Zn", "Zn", "Zn", "O", "O", "O", "O", "O", "O", "O", "O", "Zn", "Zn", "Zn", "Zn", "O", "O", "O", "O", "Zn", "Zn", "Zn", "Zn", "O", "O", "O", "O", "Zn", "Zn", "Zn", "Zn", "O", "O", "O", "O", "Zn", "Zn", "Zn", "Zn", "O", "O", "O", "O", "Zn", "Zn", "Zn", "Zn", "Zn", "Zn", "Zn", "Zn", "O", "O", "O", "O", "O", "O", "O", "O", "Ag", "Ag", "Ag", "Ag", "Ag", "Ag", "Ag", "Ag", "Ag", "Ag", "Ag", "Ag", "Ag", "Ag", "Ag", "Ag", "Ag", "Ag", "Ag", "Ag", "Ag", "Ag", "Ag", "Ag", "Ag", "Ag", "Ag", "Ag", "Ag", "Ag", "Ag", "Ag", "Ag", "Ag", "Ag", "Ag", "Ag", "Ag", "Ag", "Ag", "Ag", "Ag", "Ag", "Ag", "Ag", "Ag", "Ag", "Ag", "Ag", "Ag", "Ag", "Ag", "Ag", "Ag", "Ag", "Ag"], "positions_angstrom": [[-3.511, -10.504, 5.737], [-3.511, -5.309, 5.737], [-3.511, -0.114, 5.737], [-3.511, -15.7, 5.737], [-2.074, -13.102, 5.732], [-2.074, -7.906, 5.732], [-2.074, -2.711, 5.732], [-2.074, -18.298, 5.732], [-3.763, -12.332, 5.5], [-3.763, -7.137, 5.5], [-3.763, -1.941, 5.5], [-3.763, -17.528, 5.5], [-1.825, -14.929, 5.5], [-1.825, -9.733, 5.5], [-1.825, -4.538, 5.5], [-1.825, -20.124, 5.5], [-0.907, -10.369, 7.08], [-0.907, -5.173, 7.08], [-0.907, -20.76, 7.08], [-0.907, -15.564, 7.08], [-4.68, -12.966, 7.082], [-4.68, -7.77, 7.082], [-4.68, -2.575, 7.082], [-4.68, -18.161, 7.082], [-0.948, -12.341, 7.118], [-0.948, -7.146, 7.118], [-0.948, -1.95, 7.118], [-0.948, -17.537, 7.118], [-4.639, -14.938, 7.119], [-4.639, -9.743, 7.119], [-4.639, -4.547, 7.119], [-4.639, -20.134, 7.119], [-3.724, -10.393, 8.748], [-3.724, -5.197, 8.748], [-3.724, -0.002, 8.748], [-3.724, -15.588, 8.748], [-1.862, -12.991, 8.748], [-1.862, -7.795, 8.748], [-1.862, -2.6, 8.748], [-1.862, -18.186, 8.748], [-3.724, -12.364, 8.748], [-3.724, -7.169, 8.748], [-3.724, -1.973, 8.748], [-3.724, -17.56, 8.748], [-1.862, -14.962, 8.748], [-1.862, -9.767, 8.748], [-1.862, -4.571, 8.748], [-1.862, -20.158, 8.748], [-0.922, -10.395, 10.335], [-0.929, -5.19, 10.355], [-0.926, -0.016, 10.344], [-0.92, -15.607, 10.323], [-0.939, -12.374, 10.376], [-0.942, -7.174, 10.379], [-0.945, -1.99, 10.393], [-0.94, -17.578, 10.387], [-4.665, -13.0, 10.328], [-4.661, -7.79, 10.345], [-4.656, -2.6, 10.356], [-4.664, -18.208, 10.329], [-4.648, -14.975, 10.379], [-4.645, -9.773, 10.377], [-4.641, -4.58, 10.387], [-4.641, -20.178, 10.397], [-3.703, -10.423, 11.978], [-3.705, -5.2, 12.011], [-3.701, -20.786, 12.028], [-3.705, -15.61, 11.982], [-3.734, -12.399, 11.987], [-3.734, -7.18, 12.005], [-3.742, -1.973, 12.02], [-3.74, -17.577, 11.982], [-1.88, -13.02, 11.976], [-1.883, -7.814, 11.987], [-1.879, -2.594, 12.03], [-1.883, -18.2, 12.002], [-1.85, -14.991, 11.98], [-1.851, -9.793, 11.997], [-1.847, -4.57, 12.019], [-1.839, -20.164, 12.005], [-0.843, -10.514, 13.48], [-0.841, -5.259, 13.532], [-0.82, -0.008, 13.524], [-0.846, -15.68, 13.463], [-4.733, -13.111, 13.473], [-4.744, -7.89, 13.498], [-4.752, -2.624, 13.548], [-4.757, -18.225, 13.477], [-0.94, -12.423, 13.575], [-0.935, -7.172, 13.56], [-0.96, -1.928, 13.625], [-0.983, -17.594, 13.637], [-4.63, -15.026, 13.601], [-4.652, -9.799, 13.557], [-4.646, -4.544, 13.589], [-4.595, -20.139, 13.655], [-7.036, -36.728, 15.992], [-6.952, -33.796, 15.812], [-7.012, -30.771, 16.003], [-6.982, -27.813, 15.846], [-6.982, -24.848, 15.906], [-7.032, -21.91, 15.881], [-6.941, -39.712, 15.75], [-9.797, -36.768, 15.762], [-9.711, -33.74, 16.014], [-9.77, -30.802, 15.83], [-9.739, -27.814, 15.961], [-9.74, -24.856, 15.852], [-9.79, -21.883, 15.814], [-9.699, -39.73, 15.928], [-8.384, -38.238, 17.935], [-8.366, -35.254, 17.96], [-8.363, -32.268, 17.97], [-8.378, -29.294, 17.963], [-8.354, -26.328, 17.949], [-8.394, -23.37, 17.933], [-8.348, -20.418, 17.925], [-5.572, -38.234, 17.913], [-5.576, -35.258, 17.939], [-5.574, -32.274, 17.952], [-5.577, -29.294, 17.953], [-5.572, -26.323, 17.942], [-5.578, -23.358, 17.924], [-5.581, -20.406, 17.91], [-6.971, -36.73, 20.038], [-6.971, -33.762, 20.038], [-6.971, -30.793, 20.038], [-6.971, -27.824, 20.038], [-6.971, -24.855, 20.038], [-6.971, -21.886, 20.038], [-6.971, -39.699, 20.038], [-9.764, -36.73, 20.038], [-9.764, -33.762, 20.038], [-9.764, -30.793, 20.038], [-9.764, -27.824, 20.038], [-9.764, -24.855, 20.038], [-9.764, -21.886, 20.038], [-9.764, -39.699, 20.038], [-8.368, -38.215, 22.076], [-8.368, -35.246, 22.076], [-8.368, -32.277, 22.076], [-8.368, -29.308, 22.076], [-8.368, -26.34, 22.076], [-8.368, -23.371, 22.076], [-8.368, -20.402, 22.076], [-5.575, -38.215, 22.076], [-5.575, -35.246, 22.076], [-5.575, -32.277, 22.076], [-5.575, -29.308, 22.076], [-5.575, -26.34, 22.076], [-5.575, -23.371, 22.076], [-5.575, -20.402, 22.076]]}, "structure_relaxed_by_DFT": {"cell_angstrom": [[-5.586, 0.0, 0.0], [0.0, -20.782, 0.0], [0.0, 0.0, 27.576]], "elements": ["Zn", "Zn", "Zn", "Zn", "Zn", "Zn", "Zn", "Zn", "O", "O", "O", "O", "O", "O", "O", "O", "Zn", "Zn", "Zn", "Zn", "Zn", "Zn", "Zn", "Zn", "O", "O", "O", "O", "O", "O", "O", "O", "Zn", "Zn", "Zn", "Zn", "Zn", "Zn", "Zn", "Zn", "O", "O", "O", "O", "O", "O", "O", "O", "Zn", "Zn", "Zn", "Zn", "O", "O", "O", "O", "Zn", "Zn", "Zn", "Zn", "O", "O", "O", "O", "Zn", "Zn", "Zn", "Zn", "O", "O", "O", "O", "Zn", "Zn", "Zn", "Zn", "O", "O", "O", "O", "Zn", "Zn", "Zn", "Zn", "Zn", "Zn", "Zn", "Zn", "O", "O", "O", "O", "O", "O", "O", "O", "Ag", "Ag", "Ag", "Ag", "Ag", "Ag", "Ag", "Ag", "Ag", "Ag", "Ag", "Ag", "Ag", "Ag", "Ag", "Ag", "Ag", "Ag", "Ag", "Ag", "Ag", "Ag", "Ag", "Ag", "Ag", "Ag", "Ag", "Ag", "Ag", "Ag", "Ag", "Ag", "Ag", "Ag", "Ag", "Ag", "Ag", "Ag", "Ag", "Ag", "Ag", "Ag", "Ag", "Ag", "Ag", "Ag", "Ag", "Ag", "Ag", "Ag", "Ag", "Ag", "Ag", "Ag", "Ag", "Ag"], "positions_angstrom": [[-3.511, -10.504, 5.737], [-3.511, -5.309, 5.737], [-3.511, -0.114, 5.737], [-3.511, -15.7, 5.737], [-2.074, -13.102, 5.732], [-2.074, -7.906, 5.732], [-2.074, -2.711, 5.732], [-2.074, -18.298, 5.732], [-3.763, -12.332, 5.5], [-3.763, -7.137, 5.5], [-3.763, -1.941, 5.5], [-3.763, -17.528, 5.5], [-1.825, -14.929, 5.5], [-1.825, -9.733, 5.5], [-1.825, -4.538, 5.5], [-1.825, -20.124, 5.5], [-0.907, -10.369, 7.08], [-0.907, -5.173, 7.08], [-0.907, -20.76, 7.08], [-0.907, -15.564, 7.08], [-4.68, -12.966, 7.082], [-4.68, -7.77, 7.082], [-4.68, -2.575, 7.082], [-4.68, -18.161, 7.082], [-0.948, -12.341, 7.118], [-0.948, -7.146, 7.118], [-0.948, -1.95, 7.118], [-0.948, -17.537, 7.118], [-4.639, -14.938, 7.119], [-4.639, -9.743, 7.119], [-4.639, -4.547, 7.119], [-4.639, -20.134, 7.119], [-3.724, -10.393, 8.748], [-3.724, -5.197, 8.748], [-3.724, -0.002, 8.748], [-3.724, -15.588, 8.748], [-1.862, -12.991, 8.748], [-1.862, -7.795, 8.748], [-1.862, -2.6, 8.748], [-1.862, -18.186, 8.748], [-3.724, -12.364, 8.748], [-3.724, -7.169, 8.748], [-3.724, -1.973, 8.748], [-3.724, -17.56, 8.748], [-1.862, -14.962, 8.748], [-1.862, -9.767, 8.748], [-1.862, -4.571, 8.748], [-1.862, -20.158, 8.748], [-0.92, -10.389, 10.344], [-0.93, -5.185, 10.365], [-0.927, -0.016, 10.355], [-0.919, -15.605, 10.333], [-0.938, -12.365, 10.356], [-0.94, -7.167, 10.36], [-0.942, -1.986, 10.37], [-0.935, -17.57, 10.362], [-4.666, -12.995, 10.337], [-4.66, -7.785, 10.355], [-4.654, -2.597, 10.367], [-4.662, -18.21, 10.339], [-4.65, -14.965, 10.355], [-4.645, -9.766, 10.358], [-4.645, -4.575, 10.365], [-4.644, -20.175, 10.373], [-3.706, -10.41, 11.977], [-3.711, -5.178, 12.012], [-3.71, -20.762, 12.032], [-3.71, -15.595, 11.973], [-3.729, -12.384, 11.967], [-3.725, -7.159, 11.983], [-3.734, -1.951, 11.994], [-3.73, -17.559, 11.956], [-1.875, -13.008, 11.972], [-1.876, -7.797, 11.99], [-1.87, -2.568, 12.034], [-1.872, -18.182, 11.997], [-1.854, -14.976, 11.958], [-1.857, -9.775, 11.973], [-1.856, -4.548, 11.995], [-1.847, -20.145, 11.978], [-0.856, -10.49, 13.467], [-0.858, -5.222, 13.522], [-0.844, 0.058, 13.536], [-0.87, -15.65, 13.471], [-4.718, -13.092, 13.467], [-4.722, -7.861, 13.492], [-4.735, -2.577, 13.542], [-4.72, -18.168, 13.495], [-0.925, -12.4, 13.546], [-0.912, -7.14, 13.532], [-0.939, -1.878, 13.588], [-0.967, -17.574, 13.608], [-4.642, -15.008, 13.571], [-4.664, -9.773, 13.531], [-4.667, -4.503, 13.553], [-4.61, -20.101, 13.625], [-7.027, -36.724, 15.982], [-6.973, -33.801, 15.78], [-6.982, -30.762, 15.978], [-7.013, -27.816, 15.818], [-6.968, -24.851, 15.888], [-7.029, -21.911, 15.863], [-6.944, -39.716, 15.721], [-9.786, -36.79, 15.732], [-9.731, -33.743, 15.998], [-9.741, -30.807, 15.803], [-9.771, -27.804, 15.941], [-9.728, -24.856, 15.833], [-9.789, -21.889, 15.801], [-9.702, -39.731, 15.914], [-8.38, -38.235, 17.895], [-8.371, -35.248, 17.92], [-8.362, -32.265, 17.92], [-8.378, -29.294, 17.915], [-8.364, -26.331, 17.907], [-8.388, -23.371, 17.892], [-8.35, -20.416, 17.884], [-5.569, -38.237, 17.878], [-5.579, -35.258, 17.901], [-5.575, -32.274, 17.912], [-5.575, -29.297, 17.914], [-5.583, -26.329, 17.908], [-5.572, -23.364, 17.891], [-5.586, -20.408, 17.874], [-6.973, -36.73, 19.958], [-6.973, -33.761, 19.958], [-6.973, -30.792, 19.958], [-6.973, -27.824, 19.958], [-6.973, -24.855, 19.958], [-6.973, -21.886, 19.958], [-6.973, -39.699, 19.958], [-9.766, -36.73, 19.958], [-9.766, -33.761, 19.958], [-9.766, -30.792, 19.958], [-9.766, -27.824, 19.958], [-9.766, -24.855, 19.958], [-9.766, -21.886, 19.958], [-9.766, -39.699, 19.958], [-8.37, -38.214, 21.996], [-8.37, -35.246, 21.996], [-8.37, -32.277, 21.996], [-8.37, -29.308, 21.996], [-8.37, -26.339, 21.996], [-8.37, -23.37, 21.996], [-8.37, -20.401, 21.996], [-5.576, -38.214, 21.996], [-5.576, -35.246, 21.996], [-5.576, -32.277, 21.996], [-5.576, -29.308, 21.996], [-5.576, -26.339, 21.996], [-5.576, -23.37, 21.996], [-5.576, -20.401, 21.996]]}, "run_times": ["search of a film's placings with PET-MAD (152 atoms): 83 s on 16 vCPUs (Intel Xeon).", "r²SCAN+rVV10 relaxation of a slab, 5 runs (56 to 152 atoms): 56 to 517 s each on 16 vCPUs (AMD EPYC, Intel Xeon).", "r²SCAN+rVV10 levels of a slab (152 atoms): 231 s on 16 vCPUs (AMD EPYC)."]}